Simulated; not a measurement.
{"formula": "Ra2YUO6", "space_group": "I4/m", "property": "magnetic ground state among collinear orders", "method": {"name": "r²SCAN+U (U = 1 eV on uranium)", "program": "dft", "known_error": "On oxides and halides of Ce and uranium we have tested it on only two measured magnets, which are too few to give its error."}, "notes": ["The moments are spins alone, and a site's is that within a sphere whose radius is about 0.4 of its atom's shortest bond.", "The values with spin–orbit coupling rest on a further run, with no atom moved and the spins started along c. All the others leave it out. A small change in an actinide's spin doesn't show that the coupling matters little.", "Nearly all the compounds of Ra from which the hull is built are copies of like elements' compounds, so a missing competing phase is likelier than usual.", "The moments on uranium are the spins alone, without the orbital moment, which opposes the spin and is usually as large or larger. The real moments on uranium, and their order, may be quite different, or they may vanish.", "In our tests on UO₂, CeO₂ and CeF₃, the gap in r²SCAN+U was about 1 to 3 eV too narrow (against the measured gaps in Chen and Kaltsoyannis, J. Phys. Chem. C 126, 11426, 2022; Lukens et al., Chemical Science, 2023; and Itoh et al., Journal of Luminescence, 2009).", "With spin–orbit coupling a gap in r²SCAN+U is usually too narrow, so it needn't be nearer the real one than the gap without."], "caution": "Some of these results are doubtful; see the notes after them.", "structure": {"cell": {"a": 6.212, "c": 8.85}, "sites": [["Ra", "4d", 0, 0.5, 0.25], ["Y", "2a", 0, 0, 0], ["U", "2b", 0, 0, 0.5], ["O", "4e", 0, 0, 0.2557], ["O", "8h", 0.2253, 0.2865, 0]], "relaxed_in": "r²SCAN+U (U = 1 eV on uranium)", "starting_structure": "a guess, made by putting other elements into another crystal's structure, with its cell estimated from like compounds, by learned potentials and a fit to DFT's volumes"}, "values": {"magnetic_order": "antiferromagnetic", "kind_of_order_is_decided_in_this_method": false, "net_moment_μB_per_formula_unit": 0.0, "site_moments_μB": {"U": [0.9, -0.9]}, "with_spin_orbit": {"sizes_of_spin_moments_μB": {"U": 0.84}}, "without_it_on_the_same_k_points": {"sizes_of_spin_moments_μB": {"U": 0.9}}, "list_of_orders": [{"order": "the ground state's order (spins opposed in half of the U–U pairs at 6.21 Å and half at 6.23 Å)", "energy_meV_per_magnetic_atom": -0.4}, {"order": "spins opposed in none of the U–U pairs at 6.21 Å and all at 6.23 Å", "energy_meV_per_magnetic_atom": -0.1}, {"order": "parallel spins", "energy_meV_per_magnetic_atom": 0}, {"order": "spins opposed in all of the U–U pairs at 6.21 Å and half at 6.23 Å", "energy_meV_per_magnetic_atom": 0.0}]}, "ground_state": {"method": "r²SCAN+U", "program": "dft", "energy_above_hull_meV_per_atom": 0}, "notes_on_the_results": {"notes": ["By their coarse meshes of k-points, the list's energies can be several meV off.", "The lowest orders that were compared lie within 1 meV per magnetic atom of each other, so in this method the crystal would order only below about 10 K, if at all, unless other pairs of spins couple more strongly.", "The magnetic order is undecided, since the lowest states are too close to rank with confidence. One of them has a net moment of 1.0 μB per formula unit, and the values are for another. Spins are opposed in half of the U–U pairs at 6.21 Å and in half at 6.23 Å. The spins form alternating (101) layers, 5.1 Å apart. With its spins parallel, the net moment is 1.00 μB per formula unit, which counts the spin outside the spheres too.", "This is the lowest state found from five collinear starts. The list's distances and energies, per U, are from rougher runs with fewer k-points, on the structure relaxed from parallel spins. With the full k-points, and relaxed only where that promised a gain, this state lies 0.4 meV per U below parallel spins. Relaxing this order promised next to no gain, so its structure is the one to which the parallel start relaxed. The gap depends on the order: in r²SCAN+U and on the same k-points, another state, with a net moment of 1.0 μB per formula unit, has a gap that is 0.06 eV narrower. The list leaves out the state without moments, which lies at +865.", "The electrons with a U may settle in several states, and this is the lowest that a search found in this cell."]}}